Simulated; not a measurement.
{"formula": "SrZr4(PO4)6", "space_group": "R-3", "property": "point defect", "of": {"defect": "Sr on Zr's site", "site": ["Zr", "6c", 0, 0, 0.1496]}, "method": {"name": "r²SCAN supercell at one k-point, searched from several starting structures in PBEsol, corrected for its size, and set against HSE06's band edges", "program": "VASP 6.6.1, with our DFT code for the band edges and the permittivity, and pydefect 0.10.1 for the correction", "known_error": "This sort of defect wasn't checked systematically, but donors' levels deeper than 0.1 eV were 0.4 eV from measured ones on average, and anion vacancies' 0.6 eV, and localised holes were up to 0.8 eV too deep; formation energies were 0.5 eV off for Schottky and Frenkel pairs, nearly all in halides, and a like calculation of neutral oxygen vacancies was 0.8 eV off."}, "notes": ["The remaining notes are on the crystal's structure and ground state.", "The gap in r²SCAN is typically 20 to 30% too narrow, by our tests."], "caution": "Some of these results are doubtful; see the notes after them.", "values": {"host_band_gap_eV": 6.41, "stable_charges": [0, -1, -2], "further_charges_may_be_stable": true, "transition_levels": [{"charges": "0/-1", "above_valence_band_eV": null, "below_conduction_band_eV": null}, {"charges": "-1/-2", "above_valence_band_eV": 2.29, "below_conduction_band_eV": 4.12, "kind": "hole localised at the defect"}], "formation_energy_with_fermi_level_at_valence_band_top_eV": {"0": null, "-1": 5.25, "-2": 7.54}, "formation_energy_with_fermi_level_in_mid_gap_eV": 1.13, "growth_for_these_energies": {"favours_the_defect": "most", "chemical_potentials_from_elements_at_0_K_eV": {"Sr": -7.21, "Zr": -9.75}, "in_equilibrium_with": ["O₂ gas at 1000 K and 1 bar", "solid ZrP₂O₇ (structure by analogy)", "solid Sr₂P₂O₇ from the Materials Project"]}, "opposite_growth": {"chemical_potentials_from_elements_at_0_K_eV": {"Sr": -5.29, "Zr": -4.75}, "in_equilibrium_with": ["elemental P", "solid ZrP₂O₇ (structure by analogy)", "solid Zr₂O(PO₄)₂ from the Materials Project"], "adds_to_formation_energy_eV": 3.09}, "unpaired_electrons": {"-1": 1, "-2": 0}, "capture_of_a_carrier": {"charge_before": -1, "captures": "electron", "zero_phonon_line_eV": 4.12, "relaxation_energy_eV": 1.56, "mean_phonon_energy_meV": 82, "huang_rhys_factor": 18.9, "classical_barrier_to_nonradiative_capture_eV": 1.05, "emission_peak_if_radiative_eV": 2.56, "emission_width_at_300_K_eV": 0.88}}, "structure": {"cell": {"a": 8.738, "c": 23.458}, "sites": [["Sr", "3a", 0, 0, 0], ["Zr", "6c", 0, 0, 0.1496], ["Zr", "6c", 0, 0, 0.3559], ["P", "18f", 0.0083, 0.2907, 0.7476], ["O", "18f", 0.0025, 0.1822, 0.0881], ["O", "18f", 0.0035, 0.8086, 0.1972], ["O", "18f", 0.0568, 0.2201, 0.4029], ["O", "18f", 0.0652, 0.2187, 0.6975]], "relaxed_in": "r²SCAN", "starting_structure": "a calculated one from the Materials Project"}, "ground_state": {"method": "r²SCAN", "program": "our DFT code", "energy_above_hull_meV_per_atom": 0, "magnetic_order": "none"}, "notes_on_the_results": {"notes": ["Charges from +2 to −2 were calculated, in a supercell of 105 atoms whose images lie 9.3 Å apart. There, at one mean-value k-point, away from Γ, VASP relaxed 20 defect structures with PBEsol, and then, with r²SCAN, the best at each charge that the defect held. A relaxation stops, often at its first step in the second functional, once it is predicted to gain under 4 meV more in the first or 8 meV in the second, and that gain is counted. One that runs out of steps may have up to 50 meV left. The size correction (after Kumagai and Oba) uses a static permittivity of 8.9 to 11.9 by axis. Of two sites it is on the one that is lowest at a charge of −2, by 0.38 eV in PBEsol. Its other charges were started only there, and on another site its levels may differ.", "Aligned by the mean electrostatic potential, HSE06's valence-band top lies 0.81 eV below r²SCAN's, and its conduction-band bottom 0.39 eV above r²SCAN's, whose gap is 5.21 eV with the supercell's settings. Unless it is said below, a deep level stays put while those edges move, so its depth changes by that edge's shift.", "The level (0/−1) isn't given: a further hole may well be held like the one before it, but this method can't show how deeply. At the level (−1/−2) the hole is localised on a single O (one with 1 P and 1 Sr neighbours). Its energy is taken from the orbital that it empties, in the distorted cell with that orbital filled, since r²SCAN would spread it out, and moves with the valence-band top from r²SCAN to HSE06. It isn't known whether the defect can turn positive.", "At a charge of −2, it has 6 O at 2.33 to 2.61 Å, where Zr had 6 O at 2.02 to 2.14 Å, and lies 0.5 Å off the site, and 2 O atoms have moved 1.1 Å away from the defect's site. At a charge of −1 the defect has the localised hole. 67% of its orbital is on one O, with 24% on another O nearby. The first O's bond to P, of 1.48 Å, lengthens by 0.07 Å, and its bond to Sr, of 2.33 Å, lengthens by 0.13 Å. The angle between those two bonds opens from 148° to 157°.", "At a charge of −1 the defect can capture an electron from the conduction-band bottom, which frees 4.12 eV. The atoms then move, by 3.4 amu^½ Å in mass-weighted distance, and give 1.56 eV to phonons, so the emission peaks at 2.56 eV. Of that relaxation, 0.42 eV is the correction for the cell's size, mostly for the ions' polarisation beyond it. The motion and its forces are only those within the cell. By the forces that set off that motion, the phonons' mean energy is 82 meV, and so the Huang–Rhys factor is 19. That makes the band 0.84 eV wide at half its height in the cold, and 0.88 eV at 300 K. The two states' parabolas cross 1.1 eV up, which is the classical barrier to capture without light. Any error in HSE06's gap passes into these energies. Stiff modes rule the phonons' mean energy, so the Huang–Rhys factor is a lower bound. The electron is taken from its band's edge, though by this method it first traps itself in this crystal, by 0.99 eV, which would lower the zero-phonon line by as much. In our tests in GaN, this method's emission peaks were 0.15 to 0.9 eV too low.", "These further numbers aren't settled. States at a charge of +1 and 0 aren't counted, since this method can't put a further, loosely held hole on the same footing as the trapped first one. If they are counted, then by r²SCAN's own states, at +2, +1, 0, −1 and −2, without the trapped one, the metastable (0/−1) lies 0.22 eV above the valence-band top, and (+1/−1) lies 0.53 eV above the valence-band top. A carrier in a wide orbital is counted from its band edge there, and moves with it from r²SCAN to HSE06. The energy of so spread a hole depends on the cell. At its one k-point, the perfect crystal's highest filled level lies 0.01 eV below the valence-band top.", "By this method a hole also traps itself in the perfect crystal, by 1.06 eV, so no more than the rest of its depth binds it to the defect.", "These numbers aren't settled, and are only for information. With the Fermi level at the valence-band top, the formation energy came out at 5.03 eV or less at a charge of 0. A bound isn't a run's energy, but that of the next charge with a weakly bound carrier added.", "O₂ is taken as no richer than at 1000 K and 1 bar, and all else is at 0 K. With the Fermi level less than 2.64 eV below the conduction-band bottom its energy is below zero, so it would form until it had pushed the Fermi level back.", "Only the nearest neighbours are listed, so longer bonds may be left out. HSE06 often makes so wide a gap too narrow, by a few tenths of an eV or, in the widest, by over 2 eV, so levels may lie further from one edge or both than is given, and one just inside the true gap may be missed. The edges' error also passes into the formation energies of charged states, and of those with a shallow or localised carrier."]}, "run_times": {"this_property": ["Our DFT code, r²SCAN single point (35 atoms, 25 k-points): 13 s on 4 vCPUs (AMD EPYC).", "Our DFT code, HSE06 single point with band energies (35 atoms, 16 k-points, bands at 1 k-point): 96 s on 16 vCPUs (AMD EPYC).", "Our DFT code, r²SCAN single point with band energies (35 atoms, 50 k-points, bands at 4 k-points): 13 s on 16 vCPUs (AMD EPYC).", "Our DFT code, r²SCAN DFPT Γ-point phonons, permittivity and Born charges with their ground state (35 atoms, 25 k-points, further k-points of its own for the field's response): 83 s on 16 vCPUs (AMD EPYC).", "pydefect, finite-size charge corrections, 29 runs: 2 to 5 s each on 4 vCPUs (AMD EPYC), summing to 98 s.", "Its runs, timed or not, include those on the perfect crystal, and any on an element, but not those behind its hull of competing phases."]}}